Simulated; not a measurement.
{"formula": "TaAs2", "space_group": "C2/m", "property": "Seebeck coefficient against doping and temperature", "of": {"carriers": "holes"}, "method": {"name": "Boltzmann equation at a constant relaxation time, on r²SCAN's bands with spin–orbit coupling", "program": "The DFT code and BoltzTraP2 26.3.1", "known_error": "In our tests on six undoped semimetals at 300 K, it had the wrong sign in four, and missed the measured coefficients by 9 to 177 μV/K. In later tests with the DFT code on ScAs and WSi₂, whose bands overlap by over 1 eV, it had the right signs, and missed their small coefficients by up to 7 μV/K. Our only test on a doped crystal whose bands overlap by over 0.1 eV in r²SCAN was Cu₃SbSe₄, which is really a semiconductor, and there it missed measured coefficients by up to 340 μV/K."}, "notes": ["BoltzTraP2 interpolated the bands from 584 k-points that symmetry leaves distinct, and misses further points near the edges by about 2 meV.", "Each mass is that of one parabolic band with as many holes and the same conductivity or Seebeck coefficient. Those are of the holes alone, and count the undoped crystal's own among them.", "The values without an axis are for grains of all orientations side by side. In so low a symmetry the axes are the conductivity's principal ones, which are found anew at each doping and temperature.", "While one sign of carrier conducts, the coefficient depends on how the relaxation time changes with energy, and not on its length. The second set of values has scattering in proportion to the density of states, which in doped crystals missed measurements by more, nearly always falling short, and sometimes had the wrong sign. Among undoped semimetals it had the measured sign in CoSi, NbP, NbAs, TaAs and ScAs, but on r²SCAN's bands not in Fe₂VAl.", "Doping only moves the Fermi level in the static crystal's bands, which is crude at 10²¹ per cm³. Phonon drag and polarons are left out, and whether the crystal can be so doped or so heated isn't calculated."], "caution": "Some of these results are doubtful; see the notes after them.", "structure": {"cell": {"a": 9.365, "b": 3.417, "c": 7.799, "beta": 119.76}, "sites": [["Ta", "4i", 0.1574, 0, 0.1962], ["As", "4i", 0.1399, 0, 0.5279], ["As", "4i", 0.4055, 0, 0.1058]], "relaxed_in": "r²SCAN", "starting_structure": "a calculated one from the Materials Project"}, "values": {"net_doping_per_cm3": [1e+18, 1e+19, 1e+20, 1e+21], "seebeck_coefficient_microvolt_per_K": {"300 K": [2, 4, 20, 30], "600 K": [-15, -13, 7, 56], "900 K": [-25, -23, -7, 68]}, "seebeck_coefficient_with_scattering_by_density_of_states_microvolt_per_K": {"300 K": [-58, -57, -40, 19], "600 K": [-51, -50, -42, 28], "900 K": [-43, -42, -38, 20]}, "seebeck_coefficient_by_axis_microvolt_per_K": {"best conducting": {"300 K": [-26, -24, 8, 33], "600 K": [-50, -48, -22, 61], "900 K": [-64, -62, -45, 74]}, "second": {"300 K": [8, 10, 26, 23], "600 K": [-6, -4, 16, 49], "900 K": [-16, -14, 3, 67]}, "third": {"300 K": [35, 36, 28, 37], "600 K": [25, 26, 31, 59], "900 K": [20, 21, 29, 59]}}, "conductivity_over_relaxation_time_1e18_per_ohm_m_s": {"300 K": [20, 20, 21, 49], "600 K": [27, 27, 27, 49], "900 K": [35, 35, 34, 50]}, "conductivity_over_relaxation_time_by_axis_1e18_per_ohm_m_s": {"best conducting": {"300 K": [24, 24, 23, 56], "600 K": [31, 31, 29, 56], "900 K": [40, 40, 38, 57]}, "second": {"300 K": [21, 21, 22, 56], "600 K": [27, 27, 28, 55], "900 K": [36, 36, 36, 54]}, "third": {"300 K": [16, 17, 18, 35], "600 K": [22, 22, 23, 37], "900 K": [28, 28, 28, 40]}}, "undoped_seebeck_coefficient_microvolt_per_K": {"300 K": 2, "600 K": -15, "900 K": -25}, "undoped_seebeck_coefficient_with_scattering_by_density_of_states_microvolt_per_K": {"300 K": -58, "600 K": -51, "900 K": -43}, "undoped_seebeck_coefficient_by_axis_microvolt_per_K": {"best conducting": {"300 K": -26, "600 K": -50, "900 K": -64}, "second": {"300 K": 8, "600 K": -7, "900 K": -16}, "third": {"300 K": 34, "600 K": 25, "900 K": 19}}, "undoped_conductivity_over_relaxation_time_1e18_per_ohm_m_s": {"300 K": 20, "600 K": 27, "900 K": 35}, "undoped_conductivity_over_relaxation_time_by_axis_1e18_per_ohm_m_s": {"best conducting": {"300 K": 24, "600 K": 31, "900 K": 40}, "second": {"300 K": 21, "600 K": 27, "900 K": 36}, "third": {"300 K": 16, "600 K": 22, "900 K": 28}}, "undoped_carriers_of_each_sign_per_cm3": {"300 K": 1.1e+20, "600 K": 1.6e+20, "900 K": 2.3e+20}, "fermi_level_below_the_valence_band_top_eV": {"300 K": [0.07, 0.07, 0.09, 0.26], "600 K": [0.06, 0.06, 0.08, 0.26], "900 K": [0.05, 0.05, 0.07, 0.25]}, "conductivity_mass_in_electron_masses": {"300 K": [0.42, 0.42, 0.44, 0.57], "600 K": [0.48, 0.48, 0.49, 0.59], "900 K": [0.53, 0.53, 0.54, 0.62]}, "seebeck_mass_in_electron_masses": {"300 K": [1.5, 1.5, 1.5, 1.0], "600 K": [1.3, 1.3, 1.3, 1.1], "900 K": [1.3, 1.2, 1.2, 1.1]}, "highest_power_factor_over_relaxation_time_1e10_W_per_m_K2_s": {"300 K": 5.5, "600 K": 15, "900 K": 23}, "doping_at_that_power_factor_per_cm3": {"300 K": 7e+20, "600 K": 1e+21, "900 K": 1e+21}, "seebeck_coefficient_at_that_power_factor_microvolt_per_K": {"300 K": 38, "600 K": 56, "900 K": 68}, "overlap_of_these_bands_eV": 0.18}, "ground_state": {"method": "r²SCAN", "program": "dft", "energy_above_hull_meV_per_atom": 0, "magnetic_order": "none"}, "notes_on_the_results": {"notes": ["The undoped crystal's own electrons and holes change the coefficient by 10 μV/K or more up to 10²⁰ per cm³ at 300 K, up to 10²⁰ at 600 K and up to 10²¹ at 900 K, and the second set's often at heavier doping and lower temperature too. Those values, of which some even have their sign reversed, hang on the overlap, and on giving electrons and holes the same relaxation time. r²SCAN can close a real gap. HSE06 gives these bands no gap.", "The bands have an overlap of 0.18 eV, against an overlap of 0.31 eV without spin–orbit coupling. A narrow gap or an overlap can change much with the method, and these results with it.", "Within 0.3 eV of their top, the valence bands have maxima at the zone-boundary point k = (1, 0, −0.5) (one valley) and at a point near k = (0.68, 0.1, −0.77) (4 valleys, 0.03 eV lower). Here k is in the reciprocal axes of the conventional cell. Valleys with a barrier of under 15 meV between them count as one.", "If the real crystal has a gap, even HSE06 may leave it too narrow or closed, since the structure was relaxed without one, which can move the bonds that set it.", "The undoped values hang on the overlap, and the coefficient above all on the assumption that electrons and holes have the same relaxation time. At 300 K the two sets disagree even in its sign, so the bands alone don't settle it.", "The highest power factor is sought among the dopings of 10¹⁷ to 10²¹ per cm³ that give the coefficient the carriers' own sign, and leave the Fermi level within 0.5 eV of the overlap. At 600 and 900 K it is still rising at one of those limits. At 300, 600 and 900 K its coefficient is under 100 μV/K in size, so the carriers' own conduction of heat would leave a poor thermoelectric."]}, "run_times": {"this_property": ["r²SCAN+SOC single point with band energies, 3 runs (6 atoms, 480 k-points): from 26 s (bands at 112 k-points) to 30 s (bands at 248 k-points) on 16 vCPUs (AMD EPYC), summing to 85 s.", "BoltzTraP2, band interpolation and Boltzmann transport (6 atoms, 6 bands, 584 irreducible k-points): 11 s on 4 vCPUs (Intel Xeon).", "BoltzTraP2, band interpolation and search for valleys (6 atoms, 6 bands, 584 irreducible k-points): 9 s on 4 vCPUs (Intel Xeon).", "Together these used 24 vCPU-minutes."]}}